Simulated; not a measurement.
{"fragment": "CHCC", "formula": "C3H", "face": "Ir(211)", "about": "Part of a network of reactions for the thermal atomic layer deposition of Ir on itself. The slab was cut from the crystal at rev-vdW-DF2's lattice (a = 3.859 Å), and is 8.5 Å thick, with its lowest 50% of atoms held. It has (111) terraces three atoms wide, between (100) steps. In rev-vdW-DF2's tests of this slab with Cl, CO and an adatom, a finer k-mesh than the energies' moved an energy of adsorption by up to 0.008 eV (0.4%), a wider cell (where the site was the same) by 0.009 eV (0.5%), and more held layers by 0.02 eV (1.2%), where the percentages are of those energies' mean size.", "method": "Plane-wave PAW DFT. rev-vdW-DF2 made the structures and vibrations, from starts that learned potentials proposed, and r²SCAN+rVV10, optB88-vdW and RPBE are single points on those structures. optB88-vdW is close kin to rev-vdW-DF2, so their agreement shows little, and RPBE has no dispersion, so it binds large fragments too weakly. A star marks what is adsorbed. Each fragment is alone in its cell on a clean face, where a film that grows is crowded and rough. Energies are electronic, with no zero-point energy unless they say so. The slab is Ir72, with its lowest 36 atoms held, in a cell of 1.09 nm² by 25 Å, with a dipole correction. Its k-mesh is 2×2 shifted for structures and 3×3 shifted for energies, which are extrapolated from a Gaussian smearing of 0.2 eV. Each energy had a search for lower electronic states. rev-vdW-DF2's also tested for a magnet, and the other methods have spin only where it found one. Free molecules and solids were relaxed in rev-vdW-DF2 too, in cells and meshes of their own, and each method has one cutoff for them and the slab. Atoms count as bonded within 1.22 times the sum of their covalent radii plus 0.1 Å, and hollows of different stacking aren't told apart. Wavenumbers are with the slab held still, so by the reduced mass the stretch of a bond to one of its atoms is too low, by up to about half where that atom is much the lighter.", "search": "The learned potential PET-MAD relaxed 112 starts, which were made by docking it at random sites. It then tried 64 changes to the lowest. Another learned potential relaxed 144 more starts. DFT relaxed 5 of the proposed structures.", "known_errors": ["Against 9 binding energies of H, O and small molecules on Ru, Rh and Ir, derived from measurements, the mean absolute error was 0.33 eV (29% of the mean size) in rev-vdW-DF2, 0.49 (43%) in r²SCAN+rVV10, 0.33 (29%) in optB88-vdW and 0.29 (25%) in RPBE. In rev-vdW-DF2, all of them were too strong. RPBE's error is mostly that of NH₃ and two alkanes, which it binds too weakly or not at all. In rev-vdW-DF2, 7 differences between them of over 0.2 eV (0.61 on average) were 25% off, and 100% had the right sign. So rev-vdW-DF2 missed our pass mark (0.2 eV and 25%, with differences under 50% off and 85% right in sign). Trends between faces are barely tested. No measured case had a halogen, a precursor or a large ligand, or was on Mo or a compound.", "A random 75 early fragments were searched again, about three times as hard and from another seed. In rev-vdW-DF2 that found a state over 0.1 eV lower (3% of a mean formation energy) in 6 of them, by at most 0.8 eV. The larger ones among them had had about 50 to 65 starts on PET-MAD, where later ones have 112."], "first_starts_that_became_something_else_on_PET-MAD": {"CCHC*": 1}, "formation_energy_eV": {"reaction": "3 CH4(g) → CHCC* + 5.5 H2(g)", "rev-vdW-DF2": 3.44, "r²SCAN+rVV10": 3.7, "optB88-vdW": 3.62, "RPBE": 4.45, "range": "1.01 eV, 27% of their mean size (0.26 eV without RPBE)", "signs": "agree"}, "in_rev-vdW-DF2": {"bonded": "C to 3 Ir; C to 2 Ir (×2)", "bonds_to_the_slab_Å": {"C1–Ir(s)": [2.02, 2.07, 2.07], "C2–Ir(s)": [2.2, 2.2], "C3–Ir(s)": [2.12, 2.12]}, "own_bonds_Å": {"C1–C2": 1.39, "C2–C3": 1.36, "C3–H4": 1.09}, "bader_charge_e": -0.58, "bader_charges_e": {"C1": -0.28, "C2": -0.28, "C3": -0.15, "H4": 0.13}, "work_function_eV": {"clean": 5.53, "with_it": 5.2}, "d_band_centre_of_the_bonded_atoms_when_clean_eV": -2.1, "largest_move_of_a_slab_atom_Å": 0.16, "wavenumbers_cm-1": "207 279 332 368 423 450 513 684 865 1006 1559 3121", "poses_and_their_eV_above_it_on_the_structures_mesh": [["C to 3 Ir; C to 2 Ir (×2)", 0.0], ["C to 3 Ir; C to 2 Ir (×2)", 0.1], ["C to 3 Ir; C to 2 Ir (×2)", 0.16], ["C to 2 Ir (×3)", 0.18], ["C to 3 Ir; C to 1 Ir (×2)", 0.41]], "structure_Å": "C1 0.00 0.00 0.11; C2 -0.72 -0.88 0.91; C3 -1.43 -1.75 1.68; H4 -1.58 -1.94 2.75; Ir(s) -1.31 0.64 -1.36; Ir(s) 0.89 -1.15 -1.36; Ir(s) 1.20 1.47 -0.57; Ir(s) -2.75 -1.19 0.13; Ir(s) -0.61 -2.93 0.13"}, "run_times": ["a search for a fragment's poses with the learned potential PET-MAD (76 atoms): 380 s on 16 vCPUs (Intel Xeon).", "relaxations with a learned potential, and not DFT (76 atoms): 11 s on one shared H100.", "rev-vdW-DF2 relaxation of a slab, 6 runs (72 to 76 atoms): 37 to 238 s each on 16 vCPUs (AMD EPYC, Intel Xeon).", "rev-vdW-DF2 single point on a slab, with a search for lower electronic states, 3 runs (72 to 76 atoms): 23 to 1,178 s each on 16 vCPUs (AMD EPYC, Intel Xeon).", "r²SCAN+rVV10 single point on a slab, with a search for lower electronic states, 2 runs (72 to 76 atoms): 120 to 245 s each on 16 vCPUs (AMD EPYC, Intel Xeon).", "optB88-vdW single point on a slab, with a search for lower electronic states, 2 runs (72 to 76 atoms): 48 to 72 s each on 16 vCPUs (AMD EPYC).", "RPBE single point on a slab, with a search for lower electronic states, 2 runs (72 to 76 atoms): 37 to 99 s each on 16 vCPUs (AMD EPYC, Intel Xeon).", "rev-vdW-DF2 force constants of an adsorbate by finite differences in the DFT code (76 atoms): 548 s on 16 vCPUs (AMD EPYC)."]}